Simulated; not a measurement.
{"material": "amorphous Sb₃₀As₂₂Se₃₁Te₁₇", "family": "selector and phase-change alloys", "design": {"base": "As", "second": "Te", "second_percent": 17, "third": "Se", "third_percent": 31, "fourth": "Sb", "fourth_percent": 30}, "nominal_atomic_percent": {"As": 22.0, "Sb": 30.0, "Se": 31.0, "Te": 17.0}, "method": "One cell of this glass, which learned potentials quenched from the melt and DFT then relaxed. One cell's values scatter about the glass's. The melts were cooled under a load, which was chosen to bring six trial glasses near their measured densities. So fast a quench leaves more disorder than a real glass has, and the composition may really crystallise or unmix. VASP then calculated the cells in r²SCAN+rVV10 at one k-point, without spin. A cell counts as relaxed if no force is over 0.15 eV/Å. A learned potential proposes how the ions follow a strain or a field, and directions in which it slides are pinned. That can leave one cell's modulus a fifth too high. The moduli are Voigt's averages, an upper bound. Neighbours are counted within 0.4 Å of the sum of their covalent radii but not across four-membered rings, and their means are over the atoms. The mean bond length averages each kind of bond's median. The formation energy is from the elements' crystals and molecules, whose runs had their own cutoff and k-meshes, with no correction. The electrons' responses are plain r²SCAN's. The spectrum is of independent electrons on a finer mesh, with the empty bands raised by HSE06's shift. Tauc's line is fitted where α is 100,000 to 400,000 per cm. The index is at 1550 nm, from that spectrum alone. The index leaves out the defects' absorption, below the Tauc gap or under 0.25 eV in r²SCAN. A nearly gapless cell's index can be a fifth from the others'.", "check_against_measurements": {"summary": "Against measurements on chalcogenide films and glasses, this method's mean error, and its root-mean-square error in a change, were: density 3% low and 4% (32 cases, and 1 with no value); Young's modulus 14% low and 20% (32 cases); index 7% high and 11% (18 cases); dielectric constant κ 4% high and 24% (8 cases, and 2 with no value); Tauc gap 22% low and 29% (27 cases). Over amorphous materials of all sorts, they were 1% high and 2% for 50 bond lengths, and 1% high and 13% for 53 coordination numbers. Between like materials the Tauc gap did no better than predicting no change. There were too few cases to judge dielectric constant κ. No formation energy or thermal conductivity was compared.", "properties": {"density": {"bar": "met", "least_change_taken_as_resolved": "10%"}, "Young's modulus": {"bar": "missed, with an error in a change of 20%, against a bar of 13% and 44% for predicting no change", "least_change_taken_as_resolved": "22%"}, "refractive index": {"bar": "missed, with an error in a change of 11%, against a bar of 3.5% and 22% for predicting no change", "least_change_taken_as_resolved": "13%"}, "mean bond length": {"bar": "missed, with an error in a change of 2.7% among films, against a bar of 2% and 22% for predicting no change", "least_change_taken_as_resolved": "4%"}, "mean coordination number": {"bar": "missed, with an error in a change of 13% (15% among films), against a bar of 10% and 69% for predicting no change", "least_change_taken_as_resolved": "17%"}}, "failed": {"Tauc gap, between like materials": "an error in a change of 29%, against a bar of 9% and 24% for predicting no change"}}, "atoms_in_the_cell": {"As": 22, "Sb": 30, "Se": 31, "Te": 17}, "density_g_per_cm3": 5.286, "youngs_modulus_gpa": 22.388, "mean_coordination": 2.7, "mean_bond_length_angstrom": 2.676, "formation_energy_ev_per_atom": -0.055, "refractive_index": 3.895, "tauc_gap_ev": 0.969, "bulk_modulus_gpa": 16.427, "shear_modulus_gpa": 8.794, "hse06_gap_between_levels_at_gamma_ev": 0.982, "failures": ["It gave no response to a field. The electrons didn't reach self-consistency."], "structure_from_the_learned_potential": {"cubic_cell_side_angstrom": 14.567, "positions_angstrom": {"As": [[7.645, 3.372, 13.244], [6.242, 3.211, 7.753], [6.526, 0.002, 4.566], [6.293, 4.884, 1.88], [8.499, 5.859, 6.585], [13.722, 0.898, 2.303], [8.179, 5.125, 0.347], [5.545, 2.176, 4.064], [5.6, 4.556, 12.588], [13.626, 13.392, 3.696], [11.392, 0.6, 1.578], [7.159, 2.629, 2.212], [7.328, 3.135, 5.518], [4.765, 7.28, 14.362], [11.944, 4.209, 2.105], [11.425, 6.159, 0.645], [0.577, 2.535, 11.561], [6.373, 1.714, 0.035], [4.46, 4.874, 0.26], [11.657, 1.664, 9.942], [5.061, 7.048, 7.866], [14.129, 1.512, 9.569]], "Sb": [[9.719, 5.072, 3.44], [7.832, 7.676, 9.922], [8.383, 0.727, 6.32], [6.597, 12.647, 2.438], [2.494, 3.915, 10.329], [12.75, 10.907, 7.455], [4.767, 8.794, 2.05], [13.817, 1.817, 5.645], [11.503, 0.019, 12.045], [12.769, 8.298, 12.13], [0.491, 5.37, 3.287], [11.446, 5.419, 9.63], [1.282, 14.494, 6.473], [2.606, 13.05, 9.909], [3.86, 11.793, 13.816], [2.631, 7.91, 5.172], [4.892, 13.196, 6.112], [2.324, 4.258, 6.607], [13.674, 11.761, 13.244], [1.798, 12.439, 2.543], [11.215, 13.64, 4.963], [14.192, 4.781, 12.878], [1.839, 8.834, 10.17], [13.774, 9.274, 3.541], [8.607, 9.229, 1.644], [7.234, 10.132, 5.685], [7.999, 12.419, 12.852], [1.815, 1.506, 13.927], [5.177, 11.688, 9.907], [10.583, 11.155, 10.274]], "Se": [[10.369, 11.882, 7.732], [0.355, 6.66, 5.603], [10.433, 1.248, 3.695], [5.12, 9.344, 7.234], [1.925, 13.031, 12.444], [1.516, 11.025, 8.748], [0.455, 9.641, 12.556], [14.507, 14.451, 0.253], [7.121, 7.929, 3.293], [2.349, 7.096, 2.641], [8.183, 4.526, 8.573], [7.267, 12.34, 7.121], [8.034, 10.2, 10.486], [11.303, 3.518, 11.393], [9.123, 7.968, 7.687], [2.72, 14.356, 4.31], [12.161, 9.155, 9.397], [0.746, 3.544, 0.543], [6.972, 1.035, 8.493], [5.085, 11.172, 4.337], [10.692, 5.101, 5.846], [13.839, 6.174, 10.364], [9.218, 13.844, 11.003], [10.835, 7.384, 2.649], [11.032, 2.698, 0.473], [12.263, 0.218, 7.019], [2.414, 10.254, 0.889], [6.335, 10.484, 0.584], [5.772, 13.375, 11.874], [2.689, 7.107, 8.239], [1.857, 3.358, 4.193]], "Te": [[11.704, 9.276, 5.431], [7.322, 7.316, 13.76], [11.116, 10.437, 13.438], [4.803, 5.691, 5.548], [3.241, 1.694, 7.578], [2.174, 5.958, 12.316], [14.03, 3.603, 7.89], [4.321, 9.419, 11.407], [1.22, 10.65, 4.941], [9.073, 11.515, 3.381], [13.734, 7.311, 0.221], [3.902, 13.976, 1.154], [4.554, 2.401, 11.525], [12.816, 11.517, 2.016], [8.23, 14.426, 0.357], [13.277, 12.891, 10.619], [9.961, 6.779, 11.62]]}}, "structure_relaxed_by_dft": {"cubic_cell_side_angstrom": 14.606, "positions_angstrom": {"As": [[7.609, 3.534, 13.295], [6.204, 3.257, 7.774], [6.569, 0.022, 4.569], [6.242, 4.963, 1.933], [8.503, 5.917, 6.652], [13.76, 0.813, 2.349], [8.095, 5.314, 0.374], [5.514, 2.176, 4.07], [5.474, 4.589, 12.69], [13.528, 13.339, 3.76], [11.379, 0.631, 1.679], [7.17, 2.718, 2.253], [7.268, 3.199, 5.525], [4.479, 7.302, 0.01], [11.921, 4.207, 2.098], [11.507, 6.146, 0.582], [0.576, 2.218, 11.518], [6.427, 1.788, 0.058], [4.352, 4.849, 0.352], [11.61, 1.666, 9.823], [5.498, 7.015, 7.617], [14.086, 1.528, 9.459]], "Sb": [[9.719, 5.232, 3.377], [7.838, 7.676, 9.985], [8.366, 0.8, 6.381], [6.685, 12.792, 2.278], [2.472, 3.696, 10.375], [12.829, 10.902, 7.38], [4.743, 8.896, 2.268], [13.894, 1.912, 5.642], [11.488, 14.581, 11.878], [12.871, 8.128, 12.136], [0.056, 5.594, 3.857], [11.39, 5.431, 9.726], [1.285, 0.036, 6.613], [2.804, 13.193, 9.925], [3.861, 11.974, 13.912], [3.071, 8.019, 4.56], [4.887, 13.318, 6.123], [2.317, 4.66, 6.748], [13.796, 11.662, 13.095], [1.637, 12.579, 2.555], [11.107, 13.75, 5.047], [14.302, 4.399, 12.979], [2.031, 8.884, 10.099], [13.812, 9.23, 3.449], [8.516, 9.356, 1.445], [7.182, 10.262, 5.695], [8.148, 12.387, 12.906], [1.788, 1.25, 14.043], [5.316, 11.697, 10.052], [10.714, 11.116, 10.253]], "Se": [[10.414, 11.782, 7.708], [0.52, 6.793, 6.043], [10.467, 1.364, 3.801], [5.077, 9.321, 7.164], [1.907, 13.04, 12.364], [1.755, 11.126, 8.75], [0.543, 9.489, 12.45], [14.366, 14.322, 0.264], [7.128, 8.063, 3.239], [1.986, 6.83, 2.536], [8.243, 4.466, 8.566], [7.233, 12.427, 7.173], [8.092, 10.192, 10.591], [11.304, 3.44, 11.397], [9.332, 7.867, 7.855], [2.691, 14.37, 4.398], [12.433, 9.169, 9.348], [0.79, 3.319, 0.651], [6.906, 1.073, 8.533], [5.146, 11.321, 4.258], [10.683, 5.216, 5.774], [13.819, 6.073, 10.491], [9.285, 13.73, 10.828], [10.879, 7.482, 2.52], [10.965, 2.686, 0.493], [12.348, 0.165, 7.038], [2.439, 10.49, 0.978], [6.509, 10.784, 0.333], [5.913, 13.4, 11.964], [3.598, 6.641, 8.969], [1.582, 3.523, 4.458]], "Te": [[11.726, 9.336, 5.343], [7.024, 7.444, 13.841], [11.226, 10.425, 13.417], [4.748, 5.605, 5.375], [3.272, 1.813, 7.53], [2.12, 5.801, 12.35], [13.993, 3.681, 7.896], [4.272, 9.604, 11.696], [1.261, 10.619, 4.784], [9.082, 11.648, 3.234], [13.888, 7.125, 0.14], [3.77, 14.329, 1.171], [4.53, 2.319, 11.775], [12.869, 11.508, 1.968], [8.352, 14.576, 0.256], [13.316, 12.895, 10.514], [9.874, 6.724, 11.757]]}}, "run_times": ["melt and quench on a learned NEP in LAMMPS, and an anneal on PET-MAD-S 1.6, 6 runs (100 atoms): 1,013 to 1,378 s each on 4 vCPUs (AMD EPYC).", "r²SCAN+rVV10 relaxation in VASP, 6 runs (100 atoms): 688 to 2,828 s each on 16 vCPUs (AMD EPYC).", "r²SCAN response to a field in VASP, 3 runs (100 atoms): 1,413 to 8,298 s each on 16 vCPUs (AMD EPYC, Intel Xeon).", "r²SCAN+rVV10 elastic constants in VASP, 6 runs (100 atoms): 851 to 2,918 s each on 16 vCPUs (AMD EPYC).", "HSE06 levels in VASP, 4 runs (100 atoms): 197 to 823 s each on 16 vCPUs (AMD EPYC).", "r²SCAN optical spectrum in VASP, 4 runs (100 atoms): 404 to 1,148 s each on 16 vCPUs (AMD EPYC, Intel Xeon).", "r²SCAN response to a field in VASP, with no result: 4,417 s on 16 vCPUs (Intel Xeon).", "r²SCAN+rVV10 force constants in VASP, 2 runs (100 atoms): 528 to 612 s each on 16 vCPUs (AMD EPYC)."]}